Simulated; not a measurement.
{"formula": "NaBaCe2(CO3)4F", "space_group": "P6_3/mmc", "property": "relaxed structure and formation energy", "method": {"name": "r²SCAN+U (U = 1 eV on Ce)", "program": "dft", "known_error": "On oxides and halides of Ce and uranium in our tests, it missed measured formation enthalpies by 0.04 eV per atom on average."}, "notes": ["A learned potential took the relaxation's first steps, and DFT finished it. No distortion of lower symmetry was looked for, except any that an order of spins or orbitals brings, so the crystal may be unstable against one.", "The hull is built from a list of measured and predicted phases of these elements, in the same method. Most of those were relaxed by a learned potential and then loosely by DFT, which in a few left the potential's cell as it was.", "The energies of the metals with a U, and of O₂, F₂ and Cl₂, each have a shift that is fitted to measured formation enthalpies.", "In our tests on fluorides of Cr and Co, the method favoured the metal's higher valence by about 0.2 eV per metal atom, which bears on the energy above the hull.", "A label such as C1 counts that element's sites, in the structure's order.", "Our list of phases has no other structure of this formula, so none was compared.", "The electrons with a U may settle in several states, and this is the lowest that a search found in this cell. The moment on Ce is the spin alone, without the orbital moment, which opposes the spin and is usually larger.", "In our tests on UO₂, CeO₂ and CeF₃, the gap in r²SCAN+U was about 1 to 3 eV too narrow (against the measured gaps in Chen and Kaltsoyannis, J. Phys. Chem. C 126, 11426, 2022; Lukens et al., Chemical Science, 2023; and Itoh et al., Journal of Luminescence, 2009).", "r²SCAN+U can choose the wrong magnetic order, or give one to a crystal that really has none."], "caution": "Some of these results are doubtful; see the notes after them.", "values": {"formation_energy_eV_per_atom": -2.606, "energy_above_hull_meV_per_atom": 0, "band_gap_eV": 1.94, "gap_is_direct": true, "least_direct_gap_eV": 1.94, "density_g_per_cm3": 4.5, "volume_Å3_per_atom": 12.29, "magnetic_order": "ferromagnetic", "kind_of_order_is_decided_in_this_method": false, "net_moment_μB_per_formula_unit": 2.0, "dimensions_of_bonding": 3, "is_polar": false, "nearest_neighbours_Å": {"C–O": 1.28, "Ce–F": 2.37, "Na–O": 2.37, "Ba–O": 2.96}, "neighbours": {"Na": "6 O at 2.37 Å and 3 F at 2.94 Å", "Ba": "12 O at 2.96 Å", "Ce": "1 F at 2.37 Å and 9 O (3 at 2.50 and 6 at 2.65 Å)", "C1 and C2": "3 O at 1.28 Å", "O1": "1 C at 1.28 Å, 1 Na at 2.37 Å and 2 Ce at 2.65 Å", "O2": "1 C at 1.28 Å, 1 Ce at 2.50 Å and 2 Ba at 2.96 Å", "F": "2 Ce at 2.37 Å (180° apart) and 3 Na at 2.94 Å"}, "shortest_distances_of_other_pairs_Å": {"Ba–C": 3.32, "Na–Ce": 3.78}, "lowest_mixture_of_other_formulas": [{"formula": "BaCe(CO3)2F", "space_group": "P-3c1", "share_of_atoms": 0.524, "formation_energy_eV_per_atom": -2.797, "structure_is_from": "the Materials Project"}, {"formula": "NaCe(CO3)2", "space_group": "Pmc2_1", "share_of_atoms": 0.476, "formation_energy_eV_per_atom": -2.39, "structure_is_from": "the Materials Project"}], "energy_above_that_mixture_meV_per_atom": -4}, "structure": {"cell": {"a": 5.099, "c": 22.933}, "sites": [["Na", "2c", "1/3", "2/3", 0.25], ["Ba", "2a", 0, 0, 0], ["Ce", "4f", "1/3", "2/3", 0.6465], ["C", "4e", 0, 0, 0.1775], ["C", "4f", "1/3", "2/3", 0.0665], ["O", "12k", 0.1452, 0.2904, 0.1763], ["O", "12k", 0.4788, 0.9576, 0.0652], ["F", "2d", "1/3", "2/3", 0.75]], "relaxed_in": "r²SCAN+U (U = 1 eV on Ce)", "before_relaxation": {"source": "a calculated one from the Materials Project", "space_group": "P6_3/mmc", "cell": {"a": 5.148, "c": 23.187}, "sites": [["Na", "2c", "1/3", "2/3", 0.25], ["Ba", "2a", 0, 0, 0], ["Ce", "4f", "1/3", "2/3", 0.6469], ["C", "4e", 0, 0, 0.1774], ["C", "4f", "1/3", "2/3", 0.067], ["O", "12k", 0.1452, 0.2904, 0.1761], ["O", "12k", 0.4789, 0.9578, 0.0657], ["F", "2d", "1/3", "2/3", 0.75]]}}, "notes_on_the_results": {"notes": ["The lowest orders that were compared lie within 1 meV per magnetic atom of each other, so in this method the crystal would order only below about 10 K, if at all, unless other pairs of spins couple more strongly.", "Through its 6 O and 3 F, Na shares faces with 6 Ce, and corners with 6 Na and 6 C. Through its 12 O, Ba shares edges with 6 Ba, 6 Ce and 6 C. Through its 9 O and 1 F, Ce shares faces with 3 Na, edges with 3 Ba and 3 C, and corners with 7 Ce and 3 C. Through its 3 O, C1 shares edges with 3 Ce, and corners with 3 Na. Through its 3 O, C2 shares edges with 3 Ba, and corners with 3 Ce.", "The formation energy is relative to bcc Na, bcc Ba, Ce's fitted energy, graphite, O₂'s fitted energy and F₂'s fitted energy.", "The relaxed crystal is itself among the listed phases, one from the Materials Project, and the Materials Project or the COD lists a sample in its space group.", "The magnetic order is undecided, since the lowest states are too close to rank with confidence.", "Occupations of the f shells' natural orbitals, out of 1 for each spin, with U = 1 eV on Ce: Ce, majority 1.00, 0.02 × 3, 0.01 × 3 and minority 0.02, 0.01 × 5, 0.00.", "The band gap is direct, at Γ. Both edges of the gap belong to the majority spin."]}, "run_times": {"relaxation_and_ground_state": ["The learned potential PET-MAD, first guess at the structure, which DFT may not use (42 atoms): 21 s on 4 vCPUs (AMD EPYC).", "r²SCAN+U single point, 10 runs (42 atoms): from 27 s (16 k-points, light settings) to 74 s (25 k-points, spin-polarised) on 4 vCPUs (AMD EPYC), summing to 8.1 min.", "r²SCAN+U single point, 7 runs (spin-polarised): from 42 s (84 atoms, 8 k-points, light settings) to 2.0 min (42 atoms, 128 k-points) on 16 vCPUs (AMD EPYC), summing to 7.4 min.", "r²SCAN+U search for the lowest filling of the orbitals, 2 runs (42 atoms, 9 k-points, spin-polarised, light settings): 28 s to 3.5 min each on 4 vCPUs (AMD EPYC).", "r²SCAN+U relaxation (42 atoms, 25 k-points, spin-polarised, 7 steps): 97 s on 16 vCPUs (AMD EPYC).", "r²SCAN+U single point with band energies, 2 runs (42 atoms, 128 k-points, spin-polarised): 82 s (bands at 24 k-points) and 91 s (bands at 3 k-points) on 16 vCPUs (AMD EPYC).", "Together these used 4.0 vCPU-hours."]}}